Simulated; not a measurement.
{"property": "segregation of a dopant, solute or vacancy to a planar fault", "host": "Al", "host_structure": "fcc", "fault": "intrinsic stacking fault on (1 1 1)", "guest": "Sn on a site of Al", "series": ["Guests on sites of Al at the intrinsic stacking fault on (1 1 1) in fcc Al"], "definition": "A segregation energy is that of the cell with the guest at a site, less that with it at the reference, 12.7 Å from the fault's middle. A negative one means that the fault binds the guest.", "method": "r²SCAN in VASP 6.6.1, with plane waves and PAW, in a fixed periodic cell of 132 sites, in which the faults lie 25 Å apart and the guest 9.8 Å from its images. The learned potential PET-MAD, which knows no charge, relaxed 15 starts, with the guest or its neighbours pushed off each site. r²SCAN relaxed every atom, from each ideal site, with no shake to break a start's symmetry. It took the PAW files Al and Sn_d, and our own optimiser moved the atoms. Any Bader charges are critic2's, on VASP's grid, and any moments are within the PAW spheres. The plane waves had a cutoff of 350 eV, with Gaussian smearing of 0.2 eV, and energies are taken to zero width. It was relaxed on 4×4×1 k-points, and its energy is on 10×10×3. Each final structure was run with and without spin, on the coarser mesh, and the lower state kept. PBEsol and RPBE repeated the main sites as single points on r²SCAN's structures, at 350 and 350 eV. The structures were scaled by 1.007 for PBEsol and 1.018 for RPBE, which brings the pure host to that functional's own volume. There is no spin–orbit coupling, and no vibration or temperature. Neighbours are listed out to 3.44 Å, or to 1.22 times the nearest one's distance if that is more. The clean fault's and the perfect crystal's values are from smaller cells, with their own meshes and cutoffs.", "known_errors": "No segregation energy has been checked directly. The changes that they imply in an intrinsic fault's energy missed their check against four measured alloys of Cu and Ag, with 5 to 10% of solute: all fell, as measured, but the median error was 75% (8 mJ/m²), and the three of Cu fell too far. Wider or longer cells, or denser k-meshes, moved the energies of ten substitutional solutes in nonmagnetic elemental metals by 0.005 eV (5%) on average, and at most by 0.02. Larger cells weren't tried in compounds. A search with three times the starts and no symmetry changed one of 13 cases drawn at random, none of them an interstitial, by over 0.01 eV. That was Ni in TiN, by 0.06, which can leave its site in several directions. A metal's expansion is an estimate, corrected by the finer mesh's stress and a guessed stiffness, and can differ by 0.05 Å from its relaxed structure's. Any checks and tests that are quoted were made in another program, our DFT code, on like cells. On six nonmagnetic solutes in metals, the two programs' segregation energies differed on average by 0.005 eV (6%) in r²SCAN, and 0.006 (9%) in PBEsol and RPBE.", "segregation_energy_on_the_site_nearest_the_fault's_middle_eV": {"r2SCAN": -0.075, "PBEsol": -0.086, "RPBE": -0.089}, "agreement": "The methods agree on the sign. They span 0.014, or 17% of their mean size.", "sites": [{"height_ang": -1.17, "segregation_energy_eV": {"r2SCAN": -0.075, "PBEsol": -0.086, "RPBE": -0.089}, "r2SCAN": {"without_the_guest": {"stacking": "hexagonal", "neighbours_ang": "6 Al at 2.821, 3 Al at 2.832, 3 Al at 2.846"}, "neighbours_ang": "6 Al at 2.894, 3 Al at 2.911, 3 Al at 2.936", "move_off_the_site_ang": 0.02, "bader_charge_e": -1.1, "segregation_on_the_coarser_mesh_eV": -0.065}}, {"height_ang": -3.48, "segregation_energy_eV": {"r2SCAN": -0.003, "PBEsol": -0.011, "RPBE": -0.013}, "r2SCAN": {"without_the_guest": {"stacking": "cubic", "neighbours_ang": "3 Al at 2.816, 6 Al at 2.821, 3 Al at 2.832"}, "neighbours_ang": "6 Al at 2.894, 3 Al at 2.901, 3 Al at 2.927", "move_off_the_site_ang": 0.01, "bader_charge_e": -1.2, "segregation_on_the_coarser_mesh_eV": 0.004}}, {"height_ang": -5.78, "segregation_energy_eV": {"r2SCAN": -0.015}, "r2SCAN": {"without_the_guest": {"stacking": "cubic", "neighbours_ang": "3 Al at 2.816, 9 Al at 2.821"}, "neighbours_ang": "6 Al at 2.893, 3 Al at 2.909, 3 Al at 2.918", "move_off_the_site_ang": 0.01, "bader_charge_e": -1.2, "segregation_on_the_coarser_mesh_eV": -0.016}}, {"height_ang": -10.39, "segregation_energy_eV": {"r2SCAN": 0.004}, "r2SCAN": {"without_the_guest": {"stacking": "cubic", "neighbours_ang": "12 Al at 2.822"}, "neighbours_ang": "6 Al at 2.894, 6 Al at 2.913", "move_off_the_site_ang": 0.0, "bader_charge_e": -1.2, "segregation_on_the_coarser_mesh_eV": 0.004}}, {"height_ang": -12.69, "role": "the reference", "stands_at_eV": 0.0, "r2SCAN": {"without_the_guest": {"stacking": "cubic", "neighbours_ang": "12 Al at 2.822"}, "neighbours_ang": "6 Al at 2.894, 6 Al at 2.912", "move_off_the_site_ang": 0.0, "bader_charge_e": -1.2}}], "change_in_the_fault's_energy_for_each_percent_of_those_sites_mJ_per_m2": {"about": "It's an estimate for dilute guests spread at random, with no segregation. One part sums the energies on the 6 atomic planes of Al nearest the fault, and is uncertain by about 0.7, from the reference alone. The other is from the clean fault's energies in our DFT code under biaxial strains of ±2%, as each per cent changes the lattice by +0.227%, taken as alike along all axes.", "r2SCAN": -4.4, "its_parts": {"from_the_sites": -4.3, "from_the_lattice": -0.1}}, "relaxation_volume_at_the_reference_from_the_cell's_pressure_r2SCAN_ang3": 10.8, "clean_fault_r2SCAN": {"energy_mJ_per_m2": 161, "expansion_along_the_normal_ang": 0.05, "volume_for_each_site_ang3": 15.9}, "perfect_crystal_r2SCAN": {"space_group": "Fm-3m (225)", "unstrained_cell_to_which_the_indices_refer": {"a_ang": 3.989, "b_ang": 3.989, "c_ang": 3.989, "alpha": 90.0, "beta": 90.0, "gamma": 90.0}, "bulk_modulus_at_fixed_shape_and_sites_GPa": 93}, "structures_r2SCAN": {"about": "The atoms are those nearest the guest, in Å from it, with z along the fault's normal.", "cell_ang": [[8.462, -4.885, 0.0], [0.0, 9.771, 0.0], [0.0, 0.0, 25.387]], "at_a_height_of_-1.17_ang": ["Sn 0.000 0.000 0.000", "Al 1.454 2.502 0.016", "Al 2.894 0.008 0.016", "Al -1.440 -2.510 0.016", "Al 1.440 -2.510 0.016", "Al -2.894 0.008 0.016", "Al -1.454 2.502 0.016", "Al 1.452 0.838 -2.379", "Al 0.000 -1.676 -2.379", "Al -1.452 0.838 -2.379", "Al 1.444 0.834 2.416", "Al 0.000 -1.668 2.416", "Al -1.444 0.834 2.416", "Al -2.809 -1.622 -2.306", "Al 2.809 -1.622 -2.306", "Al 0.000 3.243 -2.306", "Al -2.808 -1.621 2.350", "Al 2.808 -1.621 2.350", "Al 0.000 3.242 2.350", "Al 0.000 0.000 4.680", "Al -4.226 -2.440 0.017", "Al 0.000 4.879 0.017", "Al 4.226 -2.440 0.017", "Al 1.408 -4.089 -2.316", "Al -2.837 3.264 -2.316", "Al -1.412 -0.815 -4.631", "Al 0.000 1.630 -4.631", "Al 1.412 -0.815 -4.631", "Al 1.409 -4.086 2.361", "Al -2.834 3.263 2.361"], "at_the_reference": ["Sn 0.000 0.000 0.000", "Al 1.447 2.506 0.000", "Al 2.894 0.000 0.000", "Al -1.447 -2.506 0.000", "Al 1.447 -2.506 0.000", "Al -2.894 0.000 0.000", "Al -1.447 2.506 0.000", "Al 1.449 0.837 -2.384", "Al -1.449 -0.837 2.384", "Al 1.449 -0.837 2.384", "Al 0.000 -1.673 -2.384", "Al 0.000 1.673 2.384", "Al -1.449 0.837 -2.384", "Al 2.810 1.623 2.312", "Al -2.810 -1.623 -2.312", "Al 0.000 -3.245 2.312", "Al 2.810 -1.623 -2.312", "Al -2.810 1.623 2.312", "Al 0.000 3.245 -2.312", "Al -4.231 -2.443 0.000", "Al 0.000 -4.885 0.000", "Al -4.231 2.443 0.000", "Al 2.835 -3.263 2.321", "Al 1.409 -4.087 -2.321", "Al -1.409 4.087 2.321", "Al -2.835 3.263 -2.321", "Al 1.411 0.815 4.641", "Al -1.411 -0.815 -4.641", "Al 0.000 -1.630 4.641", "Al 1.411 -0.815 -4.641"]}, "run_times": ["r²SCAN relaxation of the perfect crystal, in VASP (1 atoms): 258 s on 16 vCPUs (AMD EPYC).", "r²SCAN relaxation of a fault, with single points of it and of the perfect crystal, in VASP (11 atoms): 968 s on 32 vCPUs (AMD EPYC).", "a search of a guest's sites and forms on the learned potential PET-MAD (132 atoms): 53 s on 16 vCPUs (AMD EPYC).", "r²SCAN runs of the wide cell without a guest, in VASP, 2 runs (132 atoms): 2,485 to 4,060 s each on 32 vCPUs (AMD EPYC).", "r²SCAN relaxation and single point of a guest at one site, in VASP, 5 runs (132 atoms): 3,088 to 7,520 s each on 32 vCPUs (AMD EPYC).", "PBEsol search for the perfect crystal's volume, in VASP (1 atoms): 50 s on 16 vCPUs (AMD EPYC).", "PBEsol single points on r²SCAN's structures, in VASP, 3 runs (132 atoms): 1,579 to 2,765 s each on 32 vCPUs (AMD EPYC).", "RPBE search for the perfect crystal's volume, in VASP (1 atoms): 55 s on 16 vCPUs (AMD EPYC).", "RPBE single points on r²SCAN's structures, in VASP, 3 runs (132 atoms): 1,194 to 2,264 s each on 32 vCPUs (AMD EPYC)."]}